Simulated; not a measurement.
{"conductor": "CoSi (B20)", "space_group": "P2_13 (198)", "shape": "a free-standing (100) film with both faces ending in Co and Si that, as cut, lies 0.87 Å above the next layer, of Co and Si", "atoms_in_the_bare_cut's_repeat": "Co10Si10", "cover_on_the_upper_face": "O", "nominal_thickness_nm_at_r²SCAN's_lattice": 1.1, "series": ["The (100) films of CoSi (B20) with both faces ending in Co and Si that, as cut, lies 0.87 Å above the next layer, of Co and Si, with O on the upper face", "Covers on the 1.10 nm (100) film of CoSi (B20) with both faces ending in Co and Si that, as cut, lies 0.87 Å above the next layer, of Co and Si"], "about": "The ballistic conductance counts the channels that are open along the current, with the atoms at rest. It's the most that this perfect periodic structure could pass, with ideal contacts, and isn't a resistivity: a real line conducts far less once it's longer than a mean free path, and roughness can scatter its surface's states most.", "method": "Plane-wave PAW DFT in VASP, in r²SCAN, PBEsol and RPBE, at 450 eV, with the datasets O, Si and Co, about 13 Å of vacuum and no dipole correction. The structure is r²SCAN's, and in PBEsol and RPBE it's scaled evenly to that method's own bulk volume, without being relaxed again. The self-consistent run, which gives the work function, has a Gaussian smearing of 0.06 eV, and k-points that span 60 Å or more. In its fixed potential we took the bands and their slopes at 392 k-points in r²SCAN. Our own script then continued each level linearly across its cell of that mesh, found the chemical potential at 300 K, and averaged the number of open channels over the electrons' energies. The bulk's values are calculated likewise, along the same direction. The nominal thickness is that of a layer that holds the conductor's atoms at the bulk's mean volume for an atom. The adsorption energy is over the bare film and half of a molecule of O2, at 0 K and with no zero-point energy, so a negative one binds. 1 fΩ m² is 10⁻¹⁵ Ω m², and one quantum is 77.5 µS.", "structure_found_by": "It's a flat cut through the crystal. It keeps r²SCAN's bulk lattice along its plane, in the shortest repeat. PBEsol relaxed all its atoms, both as cut and from a shaken start with no symmetry. The shaken one ended no lower, to within 7 meV, so r²SCAN then relaxed the other. Longer repeats and other packings weren't searched, so it needn't be the lowest form, and a real film might reconstruct or break up. One O atom in each repeat was then set on the upper face at 6 places in turn, and the whole film was shaken and relaxed in PBEsol. Those ended up to 0.65 eV apart, and r²SCAN relaxed the lowest, in any symmetry that it nearly had and that cost it no energy. It did the same for the next that was over 0.02 eV higher, and this is the lower of the two. Other coverages, other orders and starts beneath the face weren't tried. The cover has one atom in each repeat of the bare film, or 5.2 per nm². It's perfectly ordered, so it changes the bands but scatters nothing. Its atoms lie 4.4 Å apart, in rows that are 4.4 Å apart and run at 0° to [010] and 90° to [001]. r²SCAN's relaxation has 0.1 eV of smearing, and k-points that span 40 Å or more. With those it also tried a start with parallel moments and one with mixed signs. The cell is 0.260 eV lower with moments, so it was relaxed again with them, and the other methods start from those. Each method's final run also started from larger moments, whose state is taken, with no further relaxation, if it's over 3 meV lower. Another magnetic order may be lower still. The bare film, with which it's compared, is magnetic.", "tests": "Our sums gave free electrons' exact conductance within 1% in one, two and three dimensions, but they can miscount at a node or a small gap, usually upwards, unless the mesh there is very fine. Several metals' bulk conductances are within about 1% of those that a second code, our DFT code, gave by another method, and CoSi's and CuAl2's within 3%. A finer mesh moved most tested bulks' by at most about 1%. In seven films, of Cu, Ru, Mo, NiAl, MoP, CoSi and NbAs, a cutoff of 600 eV, 5 Å more vacuum, denser k-points or a finer mesh for the bands moved r²SCAN's conductance by at most 1.1%, its excess energy by 0.4% and its work function by 0.03 eV (0.7%). ", "lab_check": "The conductance hasn't been checked against measurements. The work functions missed our check, on 24 clean faces of ten elements, in films of 1.5 nm or more, against Derry, Kern and Worth's recommended values (as arXiv:1902.07811 quotes them). On average r²SCAN's were 0.28 eV (5.9%) off, PBEsol's 0.20 eV (4.2%) and RPBE's 0.41 eV (8.7%), mostly too low, where our mark was 5%. Their changes between faces were 38 to 43% off, against a mark of 35%, though about 89% had the right sign.", "doubts": ["Some of these results are doubtful; see the notes after them."], "results": {"r²SCAN": {"ballistic_conductance_along": {"[010]": {"in_quanta_of_2e2_over_h_per_nm_of_width": 2.9, "per_area_of_the_cross_section_per_fOhm_m2": 0.205, "the_bulk's_per_fOhm_m2": 0.0657, "over_the_bulk's": 3.13, "over_the_bare_film's": 0.809, "quanta_with_the_chemical_potential_shifted_by_eV": {"-0.2": 3.13, "-0.1": 3.21, "+0.1": 2.83, "+0.2": 2.21}, "percent_in_the_up_spin": 58, "conductivity_over_the_bulk's_if_all_states_had_one_lifetime": 3.6}, "[001]": {"in_quanta_of_2e2_over_h_per_nm_of_width": 2.08, "per_area_of_the_cross_section_per_fOhm_m2": 0.147, "the_bulk's_per_fOhm_m2": 0.0657, "over_the_bulk's": 2.23, "over_the_bare_film's": 0.894, "quanta_with_the_chemical_potential_shifted_by_eV": {"-0.2": 2.98, "-0.1": 2.64, "+0.1": 2.3, "+0.2": 2.03}, "percent_in_the_up_spin": 57, "conductivity_over_the_bulk's_if_all_states_had_one_lifetime": 1.98}}, "density_of_states_at_the_chemical_potential_per_eV_and_atom_of_the_conductor": 0.286, "the_bulk's_density_of_states": 0.141, "mean_of_the_two_faces'_work_functions_eV": 4.83, "adsorption_energy_eV_per_atom": -2.85, "moments_in_the_atoms'_spheres_muB": {"least": -0.9, "most": 0.95, "sum": 1.27}}, "PBEsol": {"lengths_scaled_by": 1.0007, "ballistic_conductance_along": {"[010]": {"in_quanta_of_2e2_over_h_per_nm_of_width": 3.65, "per_area_of_the_cross_section_per_fOhm_m2": 0.258, "the_bulk's_per_fOhm_m2": 0.0757, "over_the_bulk's": 3.41, "over_the_bare_film's": 0.727, "quanta_with_the_chemical_potential_shifted_by_eV": {"-0.2": 3.57, "-0.1": 2.53, "+0.1": 3.5, "+0.2": 3.06}, "percent_in_the_up_spin": 47, "conductivity_over_the_bulk's_if_all_states_had_one_lifetime": 2.32}, "[001]": {"in_quanta_of_2e2_over_h_per_nm_of_width": 3.5, "per_area_of_the_cross_section_per_fOhm_m2": 0.247, "the_bulk's_per_fOhm_m2": 0.0757, "over_the_bulk's": 3.27, "over_the_bare_film's": 0.733, "quanta_with_the_chemical_potential_shifted_by_eV": {"-0.2": 3.66, "-0.1": 2.48, "+0.1": 3.76, "+0.2": 2.79}, "percent_in_the_up_spin": 43, "conductivity_over_the_bulk's_if_all_states_had_one_lifetime": 2.12}}, "density_of_states_at_the_chemical_potential_per_eV_and_atom_of_the_conductor": 0.652, "the_bulk's_density_of_states": 0.159, "mean_of_the_two_faces'_work_functions_eV": 4.96, "adsorption_energy_eV_per_atom": -2.72, "moments_in_the_atoms'_spheres_muB": {"least": -0.01, "most": 0.53, "sum": 0.86}}, "RPBE": {"lengths_scaled_by": 1.0161, "ballistic_conductance_along": {"[010]": {"in_quanta_of_2e2_over_h_per_nm_of_width": 3.07, "per_area_of_the_cross_section_per_fOhm_m2": 0.213, "the_bulk's_per_fOhm_m2": 0.0754, "over_the_bulk's": 2.83, "over_the_bare_film's": 0.735, "quanta_with_the_chemical_potential_shifted_by_eV": {"-0.2": 3.29, "-0.1": 3.01, "+0.1": 3.4, "+0.2": 3.14}, "percent_in_the_up_spin": 59, "conductivity_over_the_bulk's_if_all_states_had_one_lifetime": 2.1}, "[001]": {"in_quanta_of_2e2_over_h_per_nm_of_width": 2.92, "per_area_of_the_cross_section_per_fOhm_m2": 0.203, "the_bulk's_per_fOhm_m2": 0.0754, "over_the_bulk's": 2.69, "over_the_bare_film's": 0.731, "quanta_with_the_chemical_potential_shifted_by_eV": {"-0.2": 3.34, "-0.1": 2.88, "+0.1": 3.51, "+0.2": 3.1}, "percent_in_the_up_spin": 60, "conductivity_over_the_bulk's_if_all_states_had_one_lifetime": 2.0}}, "density_of_states_at_the_chemical_potential_per_eV_and_atom_of_the_conductor": 0.525, "the_bulk's_density_of_states": 0.172, "mean_of_the_two_faces'_work_functions_eV": 4.76, "adsorption_energy_eV_per_atom": -2.36, "moments_in_the_atoms'_spheres_muB": {"least": -0.02, "most": 0.71, "sum": 1.64}, "another_state_of_the_spins": {"from": "larger starting moments", "the_cell's_energy_over_the_state_above_eV": 0.003, "moments_muB": {"least": -0.1, "most": 0.72, "sum": 1.26}}}, "PBEsol+SOC": {"no_result": "It's magnetic in PBEsol, and we added spin–orbit coupling only where there are no moments."}}, "agreement_on_the_conductance_per_area": {"[010]": {"range_across_methods_as_percent_of_their_mean": 23, "it_is": "above the bulk's in every method"}, "[001]": {"range_across_methods_as_percent_of_their_mean": 50, "it_is": "above the bulk's in every method"}}, "inside_the_film": {"about": "In r²SCAN. The shares of the conductance along [010] weigh each state by its projections on the atoms' spheres, which favour d orbitals.", "layers": 20, "spacings_of_the_top_layers_in_the_bulk_and_here_A": [[0.047, 0.001], [0.821, 0.389], [0.047, 0.539]], "the_cover": {"atoms_per_nm2": 5.2, "height_over_the_conductor's_highest_atom_A": 1.01, "bonds_within_1.25_times_its_shortest_A": {"Si": [1.72, 1.85], "Co": [1.97]}, "percent_of_the_conductance": 1.1}, "percent_of_the_conductance_by_layer_from_the_top": [["Co", 4.3], ["Si", 0.3], ["Si", 0.9], ["Co", 6.6], ["Co", 5.0], ["Si", 0.4], ["Si", 0.4], ["Co", 8.1], ["Co", 7.8], ["Si", 0.5], ["Si", 0.6], ["Co", 11.1], ["Co", 12.6], ["Si", 0.8], ["Si", 0.6], ["Co", 9.5], ["Co", 16.0], ["Si", 1.7], ["Si", 1.8], ["Co", 9.8]]}, "structure_in_r²SCAN": {"repeat_A": [[4.3833, 0.0, 0.0], [0.0, 4.3833, 0.0]], "currents'_directions": {"[010]": [1.0, 0.0, 0.0], "[001]": [0.0, 1.0, 0.0]}, "atoms_A": [["Co", 4.984, 4.957, 7.559], ["Si", 5.815, 2.776, 7.536], ["Si", 7.181, 5.026, 8.159], ["Co", 3.659, 2.793, 8.402], ["Co", 5.885, 3.73, 9.679], ["Si", 5.012, 5.881, 9.698], ["Si", 3.643, 3.713, 10.494], ["Co", 7.142, 5.949, 10.572], ["Co", 4.95, 5.023, 11.863], ["Si", 5.825, 2.876, 11.9], ["Si", 7.204, 5.087, 12.711], ["Co", 3.687, 2.827, 12.795], ["Co", 5.925, 3.772, 14.016], ["Si", 5.019, 5.911, 14.138], ["Si", 3.657, 3.708, 14.916], ["Co", 7.123, 5.988, 15.02], ["Co", 4.983, 4.962, 16.197], ["Si", 5.9, 2.774, 16.736], ["Si", 7.23, 4.988, 17.125], ["Co", 3.752, 2.904, 17.125], ["O", 2.38, 1.917, 18.135]], "their_moments_muB": [-0.9, 0.03, 0.01, 0.0, -0.32, 0.01, 0.01, -0.19, 0.1, -0.01, 0.0, 0.41, 0.54, -0.01, -0.02, 0.58, 0.08, -0.01, -0.03, 0.95, 0.01]}, "notes_on_the_results": {"doubts": ["It has moments in r²SCAN, unlike the bulk in these runs. r²SCAN tends to overestimate a metal's moments, so they may be too large or spurious.", "In RPBE two starts ended in different states of the spins. ", "Of the bare film. The methods differ by over half on the largest moment, which is part of their spread."]}, "run_times": ["r²SCAN relaxation of a bulk crystal, in VASP, 2 runs (8 atoms): 38 to 70 s each on 16 vCPUs (AMD EPYC).", "r²SCAN bands of a bulk crystal, in VASP (8 atoms): 986 s on 32 vCPUs (Intel Xeon).", "PBEsol relaxation of a bulk crystal, in VASP, 2 runs (8 atoms): 15 to 37 s each on 16 vCPUs (AMD EPYC).", "PBEsol bands of a bulk crystal, in VASP (8 atoms): 560 s on 32 vCPUs (AMD EPYC).", "RPBE relaxation of a bulk crystal, in VASP, 2 runs (8 atoms): 25 to 71 s each on 16 vCPUs (AMD EPYC).", "RPBE bands of a bulk crystal, in VASP (8 atoms): 476 s on 32 vCPUs (Intel Xeon).", "PBEsol bands with spin–orbit coupling of a bulk crystal, in VASP (8 atoms): 2,521 s on 32 vCPUs (AMD EPYC).", "PBEsol relaxation of a film, in VASP, 10 runs (20 to 21 atoms): 225 to 2,821 s each on 16 vCPUs (AMD EPYC, Intel Xeon).", "r²SCAN relaxation of a film, in VASP, 6 runs (20 to 21 atoms): 702 to 4,803 s each on 16 vCPUs (AMD EPYC, Intel Xeon).", "r²SCAN single point of a film, in VASP, 9 runs (20 to 21 atoms): 1,682 to 7,632 s each on 16 vCPUs (AMD EPYC, Intel Xeon).", "r²SCAN relaxation of a film, in VASP, which ended unfinished, 5 runs (20 to 21 atoms): 2,350 to 9,615 s each on 16 vCPUs (AMD EPYC, Intel Xeon).", "r²SCAN bands of a film, in VASP, 2 runs (20 to 21 atoms): 8,274 to 10,471 s each on 16 vCPUs (AMD EPYC, Intel Xeon).", "r²SCAN single point of a bulk crystal, in VASP (8 atoms): 175 s on 16 vCPUs (AMD EPYC).", "PBEsol bands of a film, in VASP, 2 runs (20 to 21 atoms): 2,945 to 6,495 s each on 16 vCPUs (AMD EPYC).", "PBEsol single point of a film, in VASP, 3 runs (20 to 21 atoms): 901 to 1,875 s each on 16 vCPUs (AMD EPYC, Intel Xeon).", "PBEsol single point of a bulk crystal, in VASP (8 atoms): 135 s on 16 vCPUs (Intel Xeon).", "RPBE bands of a film, in VASP, 2 runs (20 to 21 atoms): 3,119 to 9,448 s each on 16 vCPUs (AMD EPYC).", "RPBE single point of a film, in VASP, 3 runs (20 to 21 atoms): 784 to 2,118 s each on 16 vCPUs (AMD EPYC).", "RPBE single point of a bulk crystal, in VASP (8 atoms): 84 s on 16 vCPUs (AMD EPYC).", "PBEsol bands with spin–orbit coupling of a film, in VASP (20 atoms): 4,112 s on 16 vCPUs (AMD EPYC).", "PBEsol relaxation of a film, in VASP, which ended unfinished, 3 runs (21 atoms): 2,645 to 3,308 s each on 16 vCPUs (AMD EPYC).", "r²SCAN relaxation of a molecule, in VASP, 2 runs (2 atoms): 24 to 63 s each on 16 vCPUs (AMD EPYC).", "r²SCAN single point of a molecule, in VASP (2 atoms): 34 s on 16 vCPUs (AMD EPYC).", "PBEsol relaxation of a molecule, in VASP, 2 runs (2 atoms): 14 to 30 s each on 16 vCPUs (AMD EPYC).", "PBEsol single point of a molecule, in VASP (2 atoms): 14 s on 16 vCPUs (AMD EPYC).", "RPBE relaxation of a molecule, in VASP, 2 runs (2 atoms): 17 to 28 s each on 16 vCPUs (AMD EPYC).", "RPBE single point of a molecule, in VASP (2 atoms): 13 s on 16 vCPUs (AMD EPYC)."]}